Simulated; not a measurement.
{"formula": "Ag5Se2F", "space_group": "Cm", "property": "band gap", "method": {"name": "HSE06, without phonons or spin–orbit coupling", "program": "dft", "known_error": "In our tests HSE06 closed several narrow gaps, of up to 0.3 eV, and an optical one of 0.75 eV. A zero can also be false where the real crystal has a lower symmetry."}, "notes": ["The calculation keeps the crystal's symmetry, so it could miss a gap that needs orbitals or charges to order, or atoms to pair.", "The remaining notes are on the crystal's structure and ground state.", "r²SCAN puts Cu's and Ag's filled d levels too high, so such a compound's gap is typically 0.6 to 1.1 eV too narrow, and can close."], "structure": {"cell": {"a": 8.985, "b": 8.974, "c": 3.971, "beta": 109.67}, "sites": [["Ag", "2a", 0, 0, 0], ["Ag", "2a", 0.3171, 0, 0.508], ["Ag", "2a", 0.6579, 0, 0.7696], ["Ag", "4b", 0.4721, 0.1903, 0.1534], ["Se", "4b", 0.1677, 0.2108, 0.7852], ["F", "2a", 0.8425, 0, 0.3631]], "relaxed_in": "r²SCAN", "starting_structure": "a calculated one from the Alexandria database"}, "values": {"band_gap_eV": 0.0}, "ground_state": {"method": "r²SCAN", "program": "dft", "energy_above_hull_meV_per_atom": 56, "band_gap_eV": 0.0, "magnetic_order": "none"}, "notes_on_the_results": {"notes": ["The valence and conduction bands overlap, by at least 0.24 eV."]}, "run_times": {"this_property": ["HSE06 single point with band energies (8 atoms, 90 k-points, bands at 11 k-points): 38 s on 16 vCPUs (AMD EPYC).", "HSE06 single point (8 atoms, 90 k-points): 21 s on 16 vCPUs (AMD EPYC).", "Together these used 16 vCPU-minutes."]}}